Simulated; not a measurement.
{"formula": "YAg2ScS4", "space_group": "P2/m", "property": "effective masses", "method": {"name": "r²SCAN without spin–orbit coupling or phonons, as the bare bands' conductivity masses, averaged over each edge's carriers at 300 K", "program": "The DFT code and BoltzTraP2 26.3.1", "known_error": "In our tests against HSE06 with spin–orbit coupling, r²SCAN's mean masses were 8% off for the electrons of 12 semiconductors and 13% off for the holes of nine, which were mostly too light."}, "notes": ["A carrier's mass is the harmonic mean over directions.", "The distance to the next band is the least at one k-point, among the states within 0.1 eV of the edge.", "Coordinates of k are in the reciprocal axes of the conventional cell.", "The remaining notes are on the crystal's structure and ground state.", "r²SCAN puts Cu's and Ag's filled d levels too high, so such a compound's gap is typically 0.6 to 1.1 eV too narrow, and can close."], "structure": {"cell": {"a": 6.747, "b": 3.89, "c": 6.716, "beta": 111.45}, "sites": [["Ag", "1a", 0, 0, 0], ["Ag", "1e", 0.5, 0.5, 0], ["Y", "1f", 0, 0.5, 0.5], ["Sc", "1g", 0.5, 0, 0.5], ["S", "2m", 0.2641, 0, 0.7333], ["S", "2n", 0.2598, 0.5, 0.269]], "relaxed_in": "r²SCAN", "starting_structure": "a calculated one from the Alexandria database"}, "values": {"electron_mass_mₑ": 1.4, "electron_masses_by_direction_mₑ": {"along b": 0.83, "at 3° from a": 1.4, "at 3° from the normal to the ab plane": 6.5}, "electron_density_of_states_mass_mₑ": 3.0, "effective_density_of_conduction_states_at_300_K_per_cm3": 1.3e+20, "conduction_bottom_at": "zone-boundary point k = (0.5, 0.5, 0)", "distance_to_the_next_conduction_band_eV": 0.03, "hole_mass_mₑ": 0.59, "hole_masses_by_direction_mₑ": {"at 3° from [101]": 0.4, "along b": 0.45, "at 3° from [10−1]": 3.2}, "hole_density_of_states_mass_mₑ": 1.6, "effective_density_of_valence_states_at_300_K_per_cm3": 5.1e+19, "valence_top_at": "zone-boundary point k = (0, 0, 0.5)", "distance_to_the_next_valence_band_eV": 0.16}, "ground_state": {"method": "r²SCAN", "program": "dft", "energy_above_hull_meV_per_atom": 45, "magnetic_order": "none"}, "run_times": {"this_property": ["r²SCAN single point with band energies (8 atoms, 54 k-points, bands at 100 k-points): 16 s on 4 vCPUs (AMD EPYC).", "r²SCAN single point with band energies, 4 runs (8 atoms, 54 k-points): from 8 s (bands at 263 k-points) to 11 s (bands at 320 k-points) on 16 vCPUs (AMD EPYC), summing to 40 s.", "BoltzTraP2, band interpolation and Boltzmann transport (8 atoms, 5 bands, 621 irreducible k-points): 12 s on 4 vCPUs (AMD EPYC).", "Together these used 13 vCPU-minutes."]}}